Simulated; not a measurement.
{"formula": "Ba6PdPtIn", "space_group": "P312", "property": "orbital make-up of the electronic states", "method": {"name": "r²SCAN, with Löwdin's projections of the states", "program": "our DFT code", "known_error": "In our tests on 61 crystals, our DFT code and VASP agreed within 0.05 eV on a centre and 1 point on a share nine times in ten, but another choice of orbitals often changes a share by 10 to 60% of itself, and typically moves a centre by 0.1 eV, or by 0.3 for an early metal's d and 0.7 for a metal's p."}, "notes": ["Our DFT code projects the states on free atoms' orbitals, made orthogonal by Löwdin's method, and our own script averages over energy, so counts and shares are approximate.", "A shell's centre is the mean energy of the middle 80% of its filled states, over all its element's atoms, and its marks are the means around their 10% and 90% points. Its count includes its share of the bonds, so a formally empty shell has one too.", "Energies are from the Fermi level, and states are counted down to −12 eV, or −17 for Ba 5p, In 5s and In 5p. A shell may have gaps between its marks, so its centre is a mean and needn't be a level. Weight in a distant band can pull a mark far out, and the centre too.", "Densities of states are of both spins, and are converged to about 5%, except beside narrow peaks and in dips. Those at the Fermi level are averaged over about 0.1 eV, so beside a steep edge they take in its tail.", "The rest of the states lies in shells that aren't named, such as most elements' outer s, or in no orbital, as between the atoms. Most metals' empty p shells aren't projected on, so their neighbours' counts and shares take in part of that weight.", "The empty d shell of Ba is projected on for the shares, and not for the counts.", "The d shell of Ba is wide enough to take in part of the neighbours' states, so its weight at the Fermi level can be too high.", "These states are calculated without spin–orbit coupling, which would split Ba 5p, In 5p and Pt 5d."], "structure": {"cell": {"a": 8.134, "c": 7.647}, "sites": [["Ba", "6l", 0.028, 0.3369, 0.2338], ["Pd", "1a", 0, 0, 0], ["Pt", "1c", "1/3", "2/3", 0], ["In", "1f", "2/3", "1/3", 0.5]], "relaxed_in": "r²SCAN", "starting_structure": "a calculated one from the Alexandria database"}, "values": {"filled_shells": {"Ba 5p": {"electrons_per_atom": 6.0, "centre_eV": -14.48, "lower_mark_eV": -14.7, "upper_mark_eV": -14.3}, "Pd 4d": {"electrons_per_atom": 9.7, "centre_eV": -2.98, "lower_mark_eV": -3.2, "upper_mark_eV": -2.9}, "Pt 5d": {"electrons_per_atom": 9.5, "centre_eV": -3.16, "lower_mark_eV": -3.3, "upper_mark_eV": -3.0}, "In 5s": {"electrons_per_atom": 1.8, "centre_eV": -5.11, "lower_mark_eV": -5.2, "upper_mark_eV": -3.1}, "In 5p": {"electrons_per_atom": 3.1, "centre_eV": -0.86, "lower_mark_eV": -3.0, "upper_mark_eV": -0.3}}, "states_at_the_fermi_level_per_eV_per_atom": 0.61, "mean_states_per_eV_per_atom_in_ranges_from_the_fermi_level": {"−1.5 to 0 eV": 0.67, "−0.3 to 0 eV": 0.46, "0 to 0.3 eV": 1.08, "0 to 1.5 eV": 1.34}, "shares_at_the_fermi_level_percent": {"Ba 5d": 67, "In 5p": 13, "In 5s": 1, "Pt 5d": 1, "Pd 4d": 1, "the rest": 18}, "states_at_the_fermi_level_per_eV_per_atom_of_its_element": {"Ba 5d": 0.6, "Pd 4d": 0.034, "Pt 5d": 0.037, "In 5s": 0.043, "In 5p": 0.72}}, "ground_state": {"method": "r²SCAN", "program": "our DFT code", "energy_above_hull_meV_per_atom": 63, "magnetic_order": "none"}, "notes_on_the_results": {"notes": ["Within 1.5 eV of the Fermi level the density of states, per eV and atom and averaged over about 0.1 eV, is highest (2.05) at +0.50 eV. It stays above half of that from +0.38 to +1.03 eV. Unaveraged, it is under 0.002, as in a gap or a very light band, from about −2.13 to −1.43 eV."]}, "run_times": {"this_property": ["Our DFT code, r²SCAN single point with density of states, 2 runs (9 atoms, 5×5×5 k-mesh, 900-point k-mesh for the density of states): 43 to 52 s each on 16 vCPUs (AMD EPYC).", "Of these, the runs added for the analysis of the shells (methods run: r²SCAN) used 11 vCPU-minutes.", "Of these, the runs added for the analysis of the Fermi level (methods run: r²SCAN) used 14 vCPU-minutes.", "A calculation may also rest on runs that weren't added for it."]}}